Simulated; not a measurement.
{"formula": "PtSnSb", "space_group": "P2_1/c", "property": "Mössbauer parameters", "of": {"nucleus": "119Sn"}, "method": {"name": "r²SCAN", "program": "dft", "known_error": "In our tests its isomer shifts missed 27 measured ones by 0.12 mm/s on average, and its splittings were typically a quarter off, and too large for tin(II)."}, "notes": ["The parameters are for atoms at rest. Velocities are for the γ ray of 23.87 keV. The splitting has the sign of eQVzz, for the excited level's tabulated quadrupole moment Q of −132 mb (Stone, IAEA, INDC(NDS)-0833, 2021).", "The isomer shift is against CaSnO₃ or SnO₂, from the density at the nucleus by a straight line that is fitted to the measured shifts of 27 sites. How well it ranks similar crystals hasn't been tested.", "Spin–orbit coupling is left out, which can move the gradients at and beside Pt, Sn and Sb. In our tests it moved some heavy elements' by next to nothing, and Bi's in Bi₂Se₃ by over half."], "values": {"sites": {"Sn": {"isomer_shift_mm_per_s": 2.08, "quadrupole_splitting_mm_per_s": 1.12, "Vzz_1e21_V_per_m2": -13.5, "asymmetry": 0.12, "Vzz_axis": "towards a neighbouring Pt"}}}, "structure": {"cell": {"a": 6.68, "b": 6.737, "c": 6.692, "beta": 110.29}, "sites": [["Pt", "4e", 0.2441, 0.0015, 0.2467], ["Sn", "4e", 0.3529, 0.6429, 0.1451], ["Sb", "4e", 0.1539, 0.1344, 0.8473]], "relaxed_in": "r²SCAN", "starting_structure": "a calculated one from the Alexandria database"}, "ground_state": {"method": "r²SCAN", "program": "dft", "energy_above_hull_meV_per_atom": 0, "magnetic_order": "none"}, "notes_on_the_results": {"notes": ["By Löwdin's projections, Sn's valence shell holds 1.55 s and 2.51 p electrons, of which the p orbital along the axis of Vzz holds 0.93 electrons, and the two across it 0.79 each on average. These counts move charge from anions to cations, so they compare only between sites with like neighbours, and to about 0.03 electron. In our tests an imbalance of under 0.2 electron followed the gradient poorly. In a few test crystals an s electron was worth about +3.6 mm/s of shift, and a p electron −0.4."]}, "run_times": {"this_property": ["r²SCAN single point with electric field gradients, 2 runs (12 atoms): 15 s (336 k-points) and 23 s (650 k-points) on 16 vCPUs (AMD EPYC).", "r²SCAN single point (12 atoms, 336 k-points): 22 s on 16 vCPUs (AMD EPYC).", "Together these used 16 vCPU-minutes."]}}